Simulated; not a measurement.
{"formula": "Tl2HfBr4Cl2", "space_group": "C2/m", "property": "Bader charges", "method": {"name": "r²SCAN+rVV10, with Bader's analysis of the density", "program": "our DFT code", "known_error": "In our tests on over 100 crystals, our DFT code's and VASP's mean charges of an element differed by 0.01 e in the median, and by about 0.3 e at most, in perchlorates, where our DFT code's match a calculation with all the electrons."}, "notes": ["A Bader charge is not an oxidation state: in a salt it's usually smaller, and in an alloy it also counts how the atoms share the space.", "Our own script averages the atoms' charges, and gives any maximum of the density on a bond between two like atoms of a non-metal or metalloid to those atoms.", "The values leave out spin–orbit coupling.", "The remaining notes are on the crystal's structure and ground state.", "The gap of a halide in r²SCAN+rVV10 is typically 25 to 35% too narrow, by our tests."], "values": {"mean_charges_e": {"Tl": 0.76, "Hf": 2.38, "Br": -0.63, "Cl": -0.69}, "mean_basin_volumes_Å3": {"Tl": 31.1, "Hf": 11.9, "Br": 34.0, "Cl": 29.2}}, "structure": {"cell": {"a": 12.177, "b": 7.383, "c": 7.535, "beta": 127.56}, "sites": [["Tl", "4i", 0.2477, 0, 0.731], ["Hf", "2a", 0, 0, 0], ["Br", "8j", 0.0318, 0.249, 0.7879], ["Cl", "4i", 0.2476, 0, 0.2996]], "relaxed_in": "r²SCAN+rVV10", "starting_structure": "a calculated one from the Alexandria database"}, "ground_state": {"method": "r²SCAN+rVV10", "program": "our DFT code", "energy_above_hull_meV_per_atom": 0, "magnetic_order": "none"}, "run_times": {"this_property": ["Our DFT code, r²SCAN+rVV10 single point with Bader charges (9 atoms, 144 k-points): 41 s on 4 vCPUs (Intel Xeon)."]}}